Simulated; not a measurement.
{"formula": "TaFeRh2", "space_group": "P4/mmm", "property": "magnetic moments under pressure", "method": {"name": "r²SCAN, from cells of slightly less and more volume with the shape and atoms relaxed, at 0 K", "program": "dft", "known_error": "In our tests of r²SCAN on three strongly magnetic metals, the net moment's fall with pressure was within 12% of the measured one in two of them, but three times too small in YFe₂, and in 29 crystals whose d ln m/d ln V was 1 or more, another meta-GGA found no magnetic order in half, and typically differed by a factor of two in the rest."}, "notes": ["The values leave out spin–orbit coupling.", "The remaining notes are on the crystal's structure and ground state.", "r²SCAN puts the magnetic metals Cr, Fe and Co too low in energy beside many of their compounds, so one that has been made can seem unstable, most of all where that element is among its competing phases.", "r²SCAN can give a metal moments that are too large, or that the real one lacks, and can choose the wrong order."], "values": {"log_moment_slope_with_log_volume": 0.86, "hydrostatic_bulk_modulus_GPa": 241}, "structure": {"cell": {"a": 3.934, "c": 3.672}, "sites": [["Ta", "1a", 0, 0, 0], ["Fe", "1c", 0.5, 0.5, 0], ["Rh", "2e", 0, 0.5, 0.5]], "relaxed_in": "r²SCAN", "starting_structure": "a calculated one from the Alexandria database"}, "ground_state": {"method": "r²SCAN", "program": "dft", "energy_above_hull_meV_per_atom": 16, "magnetic_order": "ferromagnetic"}, "notes_on_the_results": {"notes": ["With 2% less and more volume (steps of 0.02 in ln V), and the shape and atoms relaxed, in the same magnetic order, the pressure changes by +5.04 and −4.60 GPa, which is a bulk modulus of 241 GPa. Each 1% of volume changes a by 0.39% and c by 0.22%.", "The integral of the spin density's size, which is 0.99 μB per atom, changes by −1.73% when squeezed and by +1.73% when stretched, so d ln m/d ln V is 0.86. The net moment changes by −0.017 and +0.018 μB per formula unit."]}, "run_times": {"this_property": ["r²SCAN relaxation in a fixed cell, 5 runs (4 atoms, 3,718 k-points, spin-polarised, 1 step): 5 to 23 s each on 16 vCPUs, summing to 57 s."]}}